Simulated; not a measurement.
{"formula": "K3ScTe3", "space_group": "C2/m", "property": "orbital make-up of the electronic states", "method": {"name": "r²SCAN+rVV10, with Löwdin's projections of the states", "program": "our DFT code", "known_error": "In our tests on 61 crystals, our DFT code and VASP agreed within 0.05 eV on a centre and 1 point on a share nine times in ten, but another choice of orbitals often changes a share by 10 to 60% of itself, and typically moves a centre by 0.1 eV, or by 0.3 for an early metal's d and 0.7 for a metal's p."}, "notes": ["Our DFT code projects the states on free atoms' orbitals, made orthogonal by Löwdin's method, and our own script averages over energy, so counts and shares are approximate.", "A shell's centre is the mean energy of the middle 80% of its filled states, over all its element's atoms, and its marks are the means around their 10% and 90% points. Its count includes its share of the bonds, so a formally empty shell has one too.", "Energies are from the valence-band top, and states are counted down to −17 eV. A shell may have gaps between its marks, so its centre is a mean and needn't be a level. Weight in a distant band can pull a mark far out, and the centre too.", "The shares of the highest filled and the lowest empty state are means over any states that are degenerate with them. Those within 0.3 eV can differ, since a flatter band nearby can outweigh that state.", "The rest of the states lies in shells that aren't named, such as most elements' outer s, or in no orbital, as between the atoms. Most metals' empty p shells aren't projected on, so their neighbours' counts and shares take in part of that weight.", "The d shell of Sc is wide enough to take in part of the neighbours' states, so its weight in the filled states can be too high.", "These states are calculated without spin–orbit coupling, which would split Te 5p.", "The remaining notes are on the crystal's structure and ground state.", "The gap in r²SCAN+rVV10 is typically 20 to 30% too narrow, by our tests."], "values": {"filled_shells": {"K 3p": {"electrons_per_atom": 6.0, "centre_eV": -13.59, "lower_mark_eV": -13.9, "upper_mark_eV": -13.4}, "Sc 3d": {"electrons_per_atom": 1.7, "centre_eV": null, "lower_mark_eV": null, "upper_mark_eV": -0.5}, "Te 5s": {"electrons_per_atom": 1.8, "centre_eV": -9.48, "lower_mark_eV": -10.1, "upper_mark_eV": -9.2}, "Te 5p": {"electrons_per_atom": 5.0, "centre_eV": -1.0, "lower_mark_eV": -2.0, "upper_mark_eV": -0.3}}, "shares_within_0.3_eV_of_the_valence_band_top_percent": {"Te 5p": 95, "Sc 3d": 2, "the rest": 3}, "shares_within_0.3_eV_of_the_conduction_band_bottom_percent": {"Sc 3d": 83, "Te 5p": 3, "Te 5s": 1, "the rest": 13}, "shares_of_the_highest_filled_state_percent": {"Te 5p": 97, "Sc 3d": 1, "the rest": 2}, "shares_of_the_lowest_empty_state_percent": {"Sc 3d": 78, "Te 5p": 2, "Te 5s": 1, "the rest": 19}}, "structure": {"cell": {"a": 9.55, "b": 14.431, "c": 8.451, "beta": 100.15}, "sites": [["K", "4g", 0, 0.1726, 0], ["K", "4h", 0, 0.2438, 0.5], ["K", "4i", 0.3963, 0, 0.1363], ["Sc", "4i", 0.1749, 0, 0.646], ["Te", "4i", 0.109, 0, 0.3074], ["Te", "8j", 0.1941, 0.3445, 0.2199]], "relaxed_in": "r²SCAN+rVV10", "starting_structure": "a calculated one from the Alexandria database"}, "ground_state": {"method": "r²SCAN+rVV10", "program": "our DFT code", "energy_above_hull_meV_per_atom": 38, "magnetic_order": "none"}, "notes_on_the_results": {"notes": ["Part of Sc 3d lies far down, among the s bands, which pull its lower mark down to −5.0 eV, and can pull its centre too, which comes out at −1.11 eV, so neither is given as a value.", "The highest energy at which K 3p holds most of the states is −13.37 eV, and the next band begins 3.20 eV above that."]}, "run_times": {"this_property": ["Our DFT code, r²SCAN+rVV10 single point with density of states (14 atoms, 48 k-points, 7×7×7 k-mesh for the density of states): 43 s on 16 vCPUs (AMD EPYC)."]}}